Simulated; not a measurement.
{"formula": "Rb2CuVCl6", "space_group": "P-3m1", "property": "magnetic ground state among collinear orders", "method": {"name": "r²SCAN+U+rVV10 (U = 1 eV on V)", "program": "dft", "known_error": "On oxides and halides with a U in our tests, it told rightly whether a magnet has a net moment or is an antiferromagnet in 158 of 184, missed measured ordered moments by 0.3 μB on average, and gave an order to 10 of 11 that really have none. Its competing phases and elements may have used any of our builds. Put on one zero, their energies agreed within 0.13 meV per atom in nine of ten, but about one magnetic run in fifty ended in another state."}, "notes": ["The moments are spins alone, and a site's is that within a sphere whose radius is about 0.4 of its atom's shortest bond.", "r²SCAN binds monovalent Cu in halides too weakly against divalent Cu and the metal, by 0.3 to 0.5 eV for each Cu atom in our tests against measurement. So it makes the real CuCl, CuBr and CuI unstable, and halides with less Cu too stable.", "In our tests on five chlorides and bromides, the gap in r²SCAN with a U was up to 1.5 eV too narrow."], "caution": "Some of these results are doubtful; see the notes after them.", "values": {"magnetic_order": "ferromagnetic", "kind_of_order_is_decided_in_this_method": false, "net_moment_μB_per_formula_unit": 2.0, "magnetisation_T": 0.096, "site_moments_μB": {"Cu": -0.11, "V": 1.82}, "list_of_orders": [{"order": "spins opposed in none of the V–V pairs at 5.79 Å and 2/3 at 6.96 Å", "energy_meV_per_magnetic_atom": -0.3}, {"order": "spins opposed in none of the V–V pairs at 5.79 Å and 1/3 at 6.96 Å", "energy_meV_per_magnetic_atom": -0.1}, {"order": "parallel spins", "energy_meV_per_magnetic_atom": 0}, {"order": "spins opposed in all of the V–V pairs at 5.79 Å and 2/3 at 6.96 Å", "energy_meV_per_magnetic_atom": 4.7}]}, "structure": {"cell": {"a": 6.963, "c": 5.793}, "sites": [["Rb", "2d", "1/3", "2/3", 0.2446], ["Cu", "1a", 0, 0, 0], ["V", "1b", 0, 0, 0.5], ["Cl", "6i", 0.1635, 0.8365, 0.7377]], "relaxed_in": "r²SCAN+U+rVV10 (U = 1 eV on V)", "starting_structure": "a calculated one, made by putting other elements into a structure from the Materials Project or the Crystallography Open Database and relaxing it with the learned potential PET-OMat"}, "ground_state": {"method": "r²SCAN+U+rVV10", "program": "dft", "energy_above_hull_meV_per_atom": 1}, "notes_on_the_results": {"notes": ["By their coarse meshes of k-points, the list's energies can be several meV off.", "The magnetic order is undecided, since the lowest states are too close to rank with confidence. One of them has opposed spins and no net moment, and the values are for another.", "No state is clearly lower than this one, of those found from seven collinear starts. The list's distances and energies, per V, are from rougher runs with fewer k-points, on the structure relaxed from parallel spins. With the full k-points, and relaxed only where that promised a gain, the best other state lies 0.2 meV per V lower. That is so slight that parallel spins are shown by convention. The gap depends on the order: in r²SCAN+U+rVV10 and on the same k-points, another state, with opposed spins and no net moment, has a gap that is 0.09 eV wider. The list leaves out further states, from +5.0 up.", "The electrons with a U may settle in several states, and this is the lowest that a search found in this cell. A run that starts from free atoms' orbitals, with high parallel spins, ends instead in a metal. That lies 16 meV per atom above the lowest state that a search of the orbitals finds, with both on a starting guess that a learned potential had relaxed and DFT hadn't."]}}